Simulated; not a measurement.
{"formula": "Tl2NiAsF6", "space_group": "P-1", "property": "effective masses", "method": {"name": "r²SCAN+U without spin–orbit coupling or phonons, as the bare bands' conductivity masses, averaged over each edge's carriers at 300 K", "program": "The DFT code and BoltzTraP2 26.3.1"}, "notes": ["A carrier's mass is the harmonic mean over directions.", "The distance to the next band is the least at one k-point, among the states within 0.1 eV of the edge.", "Spin–orbit coupling on its heavy atoms can change the masses markedly.", "The moments are held in their order, which a real crystal may have lost at 300 K. Another order, even of nearly the same energy, can halve or double a heavy mass.", "These masses can depend strongly on the U, and with the same U two codes differed by a quarter in one of our tests. Real carriers in such a crystal may hop as small polarons, which are left out.", "The remaining notes are on the crystal's structure and ground state.", "In our tests on five chlorides and bromides, the gap in r²SCAN with a U was up to 1.5 eV too narrow. We have tested no fluoride, whose gap may be several eV too narrow.", "r²SCAN+U can choose the wrong magnetic order, or give one to a crystal that really has none."], "caution": "Some of these results are doubtful; see the notes after them.", "values": {"electron_mass_mₑ": 4.1, "electron_masses_by_direction_mₑ": {"at 21° from [101]": 1.7, "at 24° from [11−1]": 12, "at 18° from b": 13}, "electron_density_of_states_mass_mₑ": 6.2, "effective_density_of_conduction_states_at_300_K_per_cm3": 3.9e+20, "distance_to_the_next_conduction_band_of_its_spin_eV": 1.62, "hole_mass_mₑ": 3.1, "hole_masses_by_direction_mₑ": {"at 21° from [101]": 1.6, "at 18° from b": 3.7, "at 24° from the normal to the bc plane": 11}, "hole_density_of_states_mass_mₑ": 3.4, "effective_density_of_valence_states_at_300_K_per_cm3": 1.6e+20, "distance_to_the_next_valence_band_of_its_spin_eV": 1.18}, "structure": {"cell": {"a": 5.177, "b": 5.636, "c": 6.231, "alpha": 69.73, "beta": 75.41, "gamma": 91.15}, "sites": [["Tl", "2i", 0.2389, 0.7377, 0.5215], ["Ni", "1a", 0, 0, 0], ["As", "1e", 0.5, 0.5, 0], ["F", "2i", 0.1697, 0.6707, 0.0892], ["F", "2i", 0.23, 0.1196, 0.6688], ["F", "2i", 0.2636, 0.1639, 0.1182]], "relaxed_in": "r²SCAN+U (U = 2.4 eV on Ni)", "starting_structure": "a calculated one from the Alexandria database"}, "ground_state": {"method": "r²SCAN+U", "program": "dft", "energy_above_hull_meV_per_atom": 171, "magnetic_order": "antiferromagnetic"}, "notes_on_the_results": {"notes": ["The magnetic cell is twice as large as the crystal's primitive cell. That folds the bands, so the next band can be the same one, brought from another wavevector."], "on_the_method": {"known_error": "We have no test on magnets or on bands as narrow as its electrons' and holes', whose masses depend strongly on the functional and the U, and whose real carriers often hop as small polarons."}}, "run_times": {"this_property": ["r²SCAN+U single point with band energies, 5 runs (20 atoms, 140 k-points, spin-polarised): from 48 s (bands at 91 k-points) to 1.8 min (bands at 320 k-points) on 16 vCPUs, summing to 5.5 min.", "BoltzTraP2, band interpolation and Boltzmann transport (20 atoms, 4 bands, 543 irreducible k-points): 9 s on 4 vCPUs (AMD EPYC).", "Together these used 89 vCPU-minutes."]}}